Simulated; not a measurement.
{"material": "amorphous SiO₂/largely crystalline HfO₂ with an oxide layer of 75% Cs and 25% Ga", "family": "dipole layers between amorphous silica and largely crystalline hafnia", "design": {"dopant": "Ga", "codopant": "Cs", "share": 75}, "added_cations_1e14_per_cm2": {"Cs": 5.44, "Ga": 1.81}, "method": "Learned potentials made this structure. NEP89 quenched the two films, and PET-MAD relaxed them, and then, with every mass set to 25 u, melted the middle of the stack at 5000 K, held it at 3200 K for 4.5 ps, cooled it to 1400 K in 9 ps and then to 100 K, and relaxed it. r²SCAN at 500 eV (PAW, Γ point, dipole correction) then relaxed it for up to 12 steps, towards 0.12 eV/Å. Atoms tagged 0 stayed where the potentials put them, and those tagged 2 moved as one body. The undoped stacks' and crystalline oxides' values were calculated beforehand in the DFT code, with the same PAW files. A threshold shift is the vacuum step of a blank, which is the same stack with a layer of HfO₂, less this stack's.", "check_against_measurements": "This method missed its check: for six elements, differences between mean shifts were 0.32 V off, where 0.25 was allowed and predicting no change gives 0.44. That supports a large change's direction, and not its size. The other quantities are unchecked. No measured shift was compared for Cs. No measured shift was compared for Ga.", "limits": "There is no silicon channel, gate metal or fixed charge, and the layer was put at the interface by hand. The potentials have no explicit long-range electrostatics. PET-MAD's energies favour large dipoles more than r²SCAN's do, so it probably exaggerates differences between layers. The slab's free faces can set its gap. The melt's height is fixed by an assumed volume for each oxide, which the added thickness mostly repeats.", "note": "This is one small glass. Its step scatters from glass to glass by 0.6 to 1.2 V, depending on the layer, so only the mean of many is a prediction. A state's shares are as the DFT code divides it among the atoms, and another division would give other shares.", "zero_of_the_shifts": "The blank only adds HfO₂ to HfO₂, which should shift nothing, yet its vacuum step lies 0.26 ± 0.05 V from that of the stack with no layer, for an unknown cause. So the zero of these shifts is unsure by about that much, and those from the blank were mostly more negative than the measured ones.", "threshold_shift_of_all_cells_V": {"mean": -1.679, "standard_error": 0.126, "cells": 123, "mean_from_the_stack_with_no_layer": -1.419}, "r2SCAN": {"vacuum_step_hafnia_less_silica_eV": -1.903, "slab_gap_eV": 2.974, "highest_filled_state_shares": {"O": 0.94, "Si": 0.04, "Hf": 0.0, "Cs": 0.02, "Ga": 0.0}, "lowest_empty_state_shares": {"O": 0.5, "Si": 0.0, "Hf": 0.15, "Cs": 0.1, "Ga": 0.25}, "threshold_shift_V": 0.28, "largest_force_left_eV_per_angstrom": 0.906, "dopants": {"Cs": {"effective_coordination_number": 5.08, "oxygen_bond_angstrom": 3.075, "share_of_its_oxygens_on_Si": 0.73, "share_of_its_oxygens_on_Hf": 0.32}, "Ga": {"effective_coordination_number": 3.89, "oxygen_bond_angstrom": 1.859, "share_of_its_oxygens_on_Si": 0.0, "share_of_its_oxygens_on_Hf": 0.86}}, "Si_O_Si_bridges": 44, "oxygens_on_one_Si": 8, "O_O_bonds": 0}, "structure_from_the_learned_potentials": {"cell_angstrom": [10.5, 10.5, 30.0], "elements": "O Si O Si O O O Si Si Si Si O O O O O O O Si O O O O O O O O Si Si O O O Si Si Si Si O O O O O Si O Si Si O O Si O O O Si Si Si O O Si O O O O O O O O O O Si Si O O Si O O O O Hf O Hf O Hf O O O O O O O Hf O O O O Hf O Hf Hf Hf Hf Hf O O O O O O O O Hf Hf O O O O O O O O Hf Hf O O Hf O Hf O O Hf O Hf O Hf O O Hf O Hf O Hf Hf O Hf O O Cs Cs O O Ga Cs O Cs O Cs O Cs O Ga", "tags": "11100011011101111000110011011101001011001111000111100000000100000100000112211211111112122112122122112222121111211122211212222222211211212212112211111111111111", "positions_angstrom": [[8.929, 7.28, 11.762], [5.332, 5.107, 12.569], [6.13, 2.65, 9.459], [8.991, 2.382, 6.344], [5.299, 9.043, 7.243], [9.316, 6.219, 5.258], [4.699, 4.891, 13.969], [9.347, 2.161, 11.497], [4.609, 7.704, 7.826], [3.735, 4.284, 17.734], [4.89, 3.269, 10.272], [1.979, 0.128, 10.493], [9.418, 9.768, 7.605], [5.37, 3.655, 11.758], [7.368, 5.655, 10.134], [6.475, 7.94, 11.243], [4.385, 4.733, 9.687], [3.86, 3.095, 8.131], [1.38, 1.75, 6.703], [6.755, 5.609, 5.25], [2.974, 5.187, 18.896], [4.559, 7.681, 9.428], [10.026, 8.776, 5.257], [5.055, 3.831, 5.992], [6.912, 5.715, 12.654], [8.435, 1.66, 10.18], [8.08, 2.36, 7.698], [4.819, 7.748, 11.057], [10.438, 7.668, 11.241], [0.628, 8.828, 12.151], [10.437, 7.407, 7.456], [8.521, 2.364, 12.817], [5.292, 5.45, 5.924], [2.692, 6.386, 6.275], [2.78, 1.051, 9.456], [8.342, 5.941, 8.884], [4.005, 8.793, 11.876], [9.815, 5.446, 9.364], [0.071, 2.704, 6.616], [8.96, 0.892, 5.639], [1.812, 4.39, 9.637], [0.418, 4.822, 10.351], [0.734, 6.209, 11.277], [1.186, 10.46, 11.925], [9.948, 10.167, 6.107], [8.339, 5.241, 7.443], [8.464, 3.611, 5.425], [7.356, 1.703, 8.984], [10.328, 0.848, 11.678], [1.96, 0.39, 13.217], [4.557, 6.25, 11.693], [4.161, 2.634, 6.609], [5.199, 0.071, 7.758], [8.218, 5.172, 5.824], [0.951, 0.298, 6.105], [2.693, 2.35, 5.937], [10.4, 7.28, 5.825], [2.547, 5.174, 7.368], [3.906, 0.121, 8.736], [10.398, 8.457, 9.827], [8.208, 7.57, 8.724], [5.4, 6.366, 7.291], [3.919, 6.022, 5.241], [6.625, 0.3, 8.466], [1.715, 1.569, 8.266], [3.632, 2.165, 10.392], [4.995, 1.237, 6.632], [9.597, 8.398, 8.455], [3.162, 4.442, 8.696], [3.12, 7.67, 7.169], [1.366, 6.71, 5.423], [7.44, 6.66, 11.445], [2.821, 2.828, 20.481], [1.832, 9.702, 24.755], [1.833, 6.204, 24.759], [0.161, 7.928, 19.2], [3.982, 4.511, 20.657], [1.83, 2.701, 24.755], [6.534, 9.789, 19.304], [10.486, 0.565, 19.12], [3.867, 1.03, 20.592], [0.09, 6.199, 21.145], [0.324, 4.537, 19.157], [5.414, 6.083, 20.877], [7.994, 8.165, 19.049], [4.237, 4.454, 22.746], [8.063, 9.826, 20.796], [9.487, 4.459, 22.744], [2.983, 7.952, 24.331], [2.866, 9.699, 20.998], [9.321, 9.701, 16.648], [9.49, 7.952, 22.746], [2.805, 6.239, 21.09], [2.979, 0.952, 24.328], [6.758, 0.954, 22.942], [1.416, 6.297, 19.608], [0.397, 9.702, 23.226], [5.648, 6.203, 23.23], [4.084, 7.93, 20.626], [9.251, 8.037, 20.661], [9.484, 0.958, 22.743], [1.512, 4.454, 22.941], [9.523, 9.706, 24.694], [9.521, 2.706, 24.695], [8.181, 6.254, 20.638], [9.525, 6.204, 24.701], [2.472, 0.767, 19.038], [2.671, 3.066, 17.559], [1.464, 9.597, 19.596], [9.293, 4.432, 20.548], [6.762, 4.455, 22.94], [4.19, 5.106, 16.511], [0.094, 2.627, 20.898], [5.459, 7.942, 19.118], [4.233, 0.953, 22.745], [7.084, 6.203, 24.758], [4.274, 9.704, 24.703], [10.423, 2.25, 17.256], [6.614, 2.698, 19.489], [8.229, 0.954, 24.327], [2.657, 7.975, 19.101], [4.274, 6.201, 24.699], [8.233, 7.953, 24.33], [1.517, 7.953, 22.939], [2.98, 4.451, 24.329], [7.081, 2.706, 24.757], [6.764, 7.952, 22.941], [5.644, 2.705, 23.229], [7.083, 9.702, 24.756], [9.214, 0.994, 20.685], [5.34, 9.665, 21.055], [5.645, 9.702, 23.23], [5.362, 1.022, 19.215], [0.126, 9.674, 21.16], [0.394, 2.704, 23.226], [7.705, 4.395, 19.025], [8.231, 4.454, 24.329], [1.508, 0.953, 22.939], [1.222, 2.502, 18.861], [0.396, 6.204, 23.23], [5.355, 2.796, 21.109], [6.881, 6.368, 19.083], [4.239, 7.959, 22.748], [4.271, 2.703, 24.698], [4.766, 7.73, 16.113], [4.764, 0.73, 12.85], [10.3, 3.52, 11.105], [6.598, 9.655, 17.297], [8.016, 8.496, 17.149], [2.459, 6.869, 13.608], [5.043, 3.943, 18.785], [1.787, 2.852, 14.672], [7.408, 6.741, 17.101], [7.378, 4.175, 15.238], [8.061, 2.707, 20.914], [8.585, 10.029, 13.69], [7.952, 1.16, 18.813], [9.407, 0.775, 17.56]]}, "structure_after_r2SCAN": {"cell_angstrom": [10.5, 10.5, 30.0], "elements": "O Si O Si O O O Si Si Si Si O O O O O O O Si O O O O O O O O Si Si O O O Si Si Si Si O O O O O Si O Si Si O O Si O O O Si Si Si O O Si O O O O O O O O O O Si Si O O Si O O O O Hf O Hf O Hf O O O O O O O Hf O O O O Hf O Hf Hf Hf Hf Hf O O O O O O O O Hf Hf O O O O O O O O Hf Hf O O Hf O Hf O O Hf O Hf O Hf O O Hf O Hf O Hf Hf O Hf O O Cs Cs O O Ga Cs O Cs O Cs O Cs O Ga", "tags": "11100011011101111000110011011101001011001111000111100000000100000100000112211211111112122112122122112222121111211122211212222222211211212212112211111111111111", "positions_angstrom": [[8.893, 7.257, 11.751], [5.256, 5.176, 12.641], [6.151, 2.623, 9.602], [8.991, 2.382, 6.344], [5.299, 9.043, 7.243], [9.316, 6.219, 5.258], [4.685, 5.043, 14.09], [9.395, 2.069, 11.446], [4.609, 7.704, 7.826], [4.935, 2.622, 17.957], [4.862, 3.281, 10.338], [1.999, 0.082, 10.452], [9.418, 9.768, 7.605], [5.227, 3.69, 11.87], [7.354, 5.65, 10.126], [6.408, 7.914, 11.229], [4.395, 4.727, 9.691], [3.86, 3.095, 8.131], [1.38, 1.75, 6.703], [6.755, 5.609, 5.25], [4.244, 3.683, 19.042], [4.52, 7.636, 9.417], [10.026, 8.776, 5.257], [5.055, 3.831, 5.992], [6.844, 5.72, 12.649], [8.486, 1.575, 10.129], [8.08, 2.36, 7.698], [4.755, 7.73, 11.037], [10.415, 7.629, 11.256], [0.63, 8.792, 12.145], [10.437, 7.407, 7.456], [8.508, 2.217, 12.737], [5.292, 5.45, 5.924], [2.692, 6.386, 6.275], [2.782, 1.051, 9.45], [8.342, 5.941, 8.884], [3.954, 8.833, 11.784], [9.812, 5.441, 9.374], [0.071, 2.704, 6.616], [8.96, 0.892, 5.639], [1.816, 4.401, 9.643], [0.41, 4.803, 10.367], [0.709, 6.171, 11.323], [1.252, 10.391, 11.884], [9.948, 10.167, 6.107], [8.339, 5.241, 7.443], [8.464, 3.611, 5.425], [7.357, 1.701, 8.988], [10.403, 0.802, 11.676], [2.013, 0.259, 13.207], [4.448, 6.276, 11.749], [4.161, 2.634, 6.609], [5.199, 0.071, 7.758], [8.218, 5.172, 5.824], [0.951, 0.298, 6.105], [2.693, 2.35, 5.937], [10.4, 7.28, 5.825], [2.547, 5.174, 7.368], [3.906, 0.121, 8.736], [10.391, 8.418, 9.835], [8.208, 7.57, 8.724], [5.4, 6.366, 7.291], [3.919, 6.022, 5.241], [6.625, 0.3, 8.466], [1.715, 1.569, 8.266], [3.622, 2.161, 10.401], [4.995, 1.237, 6.632], [9.597, 8.398, 8.455], [3.162, 4.442, 8.696], [3.12, 7.67, 7.169], [1.366, 6.71, 5.423], [7.402, 6.657, 11.438], [3.999, 1.234, 20.752], [3.009, 8.068, 25.032], [3.01, 4.57, 25.036], [1.362, 6.292, 19.476], [5.177, 2.897, 20.903], [3.008, 1.067, 25.032], [7.703, 8.162, 19.606], [11.64, -1.117, 19.383], [5.033, -0.571, 20.874], [1.287, 4.559, 21.413], [1.53, 2.911, 19.428], [6.604, 4.451, 21.171], [9.186, 6.552, 19.308], [5.414, 2.82, 23.022], [9.248, 8.184, 21.093], [10.664, 2.825, 23.021], [4.16, 6.318, 24.607], [4.053, 8.083, 21.295], [10.413, 8.08, 16.888], [10.668, 6.318, 23.023], [3.987, 4.586, 21.344], [4.157, -0.682, 24.604], [7.935, -0.68, 23.219], [2.612, 4.661, 19.864], [1.574, 8.068, 23.502], [6.825, 4.569, 23.506], [5.267, 6.304, 20.914], [10.438, 6.409, 20.926], [10.661, -0.676, 23.02], [2.689, 2.82, 23.218], [10.701, 8.072, 24.97], [10.699, 1.072, 24.972], [9.379, 4.637, 20.913], [10.702, 4.57, 24.978], [3.632, -0.857, 19.334], [3.781, 1.472, 17.872], [2.649, 7.974, 19.901], [10.477, 2.803, 20.822], [7.939, 2.821, 23.216], [5.413, 3.194, 16.571], [1.271, 0.987, 21.152], [6.641, 6.299, 19.432], [5.411, -0.681, 23.022], [8.262, 4.569, 25.035], [5.452, 8.07, 24.98], [11.508, 0.607, 17.568], [7.792, 1.08, 19.762], [9.406, -0.68, 24.604], [3.849, 6.372, 19.392], [5.452, 4.567, 24.975], [9.411, 6.319, 24.606], [2.694, 6.319, 23.216], [4.157, 2.817, 24.606], [8.258, 1.072, 25.033], [7.942, 6.318, 23.218], [6.821, 1.071, 23.506], [8.26, 8.068, 25.033], [10.384, -0.644, 20.967], [6.519, 8.028, 21.348], [6.822, 8.068, 23.507], [6.525, -0.603, 19.518], [1.312, 8.044, 21.446], [1.572, 1.07, 23.503], [8.888, 2.777, 19.33], [9.409, 2.82, 24.606], [2.686, -0.681, 23.215], [2.369, 0.869, 19.096], [1.574, 4.57, 23.506], [6.532, 1.18, 21.383], [8.079, 4.753, 19.356], [5.416, 6.325, 23.025], [5.448, 1.069, 24.974], [5.442, 6.183, 16.713], [5.542, 0.474, 12.352], [10.279, 3.466, 11.056], [7.672, 8.036, 17.612], [9.084, 6.902, 17.389], [2.585, 7.503, 13.863], [6.218, 2.303, 19.037], [3.029, 2.583, 14.807], [8.513, 5.138, 17.385], [7.713, 3.844, 14.926], [9.242, 1.075, 21.196], [9.864, 10.697, 14.607], [9.102, -0.49, 19.121], [10.534, -0.892, 17.858]]}, "run_times": ["melt and quench of 2 cells with the learned potential PET-MAD, 64 runs (158 atoms): 3,193 to 6,081 s each on 4 vCPUs (AMD EPYC).", "r²SCAN relaxation, 125 runs (158 atoms): 126 to 1,366 s each on 16 vCPUs (AMD EPYC, Intel Xeon).", "HSE06 single point, 4 runs (158 atoms): 643 to 978 s each on 16 vCPUs (AMD EPYC, Intel Xeon)."]}